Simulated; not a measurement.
{"formula": "LiRu2(P2O7)2", "space_group": "P-1", "property": "relaxed structure and formation energy", "method": {"name": "r²SCAN", "program": "dft", "known_error": "On oxides and halides in our tests, it missed measured formation enthalpies by 0.07 eV per atom and volumes by 1% on average. Its competing phases and elements may have used any of our builds. Put on one zero, their energies agreed within 0.13 meV per atom in nine of ten, but about one magnetic run in fifty ended in another state."}, "notes": ["The hull is built from a list of measured and predicted phases of these elements, in the same method. Most of those were relaxed by a learned potential and then loosely by DFT, which in a few left the potential's cell as it was.", "In our tests the cohesive energies of 22 transition metals missed by 0.4 eV per atom on average, and a compound carries its elements' errors in proportion.", "A label such as Ru1 counts that element's sites, in the structure's order.", "The formation energy is relative to bcc Li, hcp Ru, black P (measured enthalpies usually start from red P or else from white P, which lies higher) and O₂ molecules.", "Our list of phases has no other structure of this formula, so none was compared.", "Without a U, r²SCAN can turn an insulating oxide or halide with moments into a metal.", "The calculation leaves out spin–orbit coupling, which is strong on Ru, and can change or remove the moments, and with them the order and any gap.", "r²SCAN can give a metal moments that are too large, or that the real one lacks, and can choose the wrong order."], "caution": "Some of these results are doubtful; see the notes after them.", "values": {"formation_energy_eV_per_atom": -2.002, "energy_above_hull_meV_per_atom": 8, "cohesive_energy_eV_per_atom": 5.22, "band_gap_eV": 0.0, "states_at_fermi_level_per_eV_per_atom": 0.17, "unenhanced_sommerfeld_coefficient_mJ_per_K2_per_mol_of_atoms": 0.39, "density_g_per_cm3": 3.66, "volume_Å3_per_atom": 12.04, "magnetic_order": "ferromagnetic", "kind_of_order_is_decided_in_this_method": true, "net_moment_μB_per_formula_unit": 3.0, "dimensions_of_bonding": 3, "is_polar": false, "nearest_neighbours_Å": {"P–O": 1.5, "Ru–O": 1.95, "Li–O": 2.08}, "neighbours": {"Li": "6 O (2 at 2.08, 2 at 2.77 and 2 at 2.78 Å, the nearest two 180° apart) [2 more O at 3.17 Å]", "Ru1 and Ru2": "6 O at 1.95 to 2.05 Å [RuO₆ octahedron, angles 82 to 98°]", "P1 and P2": "4 O at 1.50 to 1.60 Å", "O1, O5 and O6": "1 P at 1.50 to 1.52 Å and 1 Ru at 1.95 to 2.01 Å (P–O–Ru 138 to 143°)", "O2": "1 P at 1.54 Å, 1 Ru at 2.05 Å and 1 Li at 2.08 Å", "O3 and O7": "1 P at 1.53 Å, 1 Ru at 2.03 to 2.04 Å (P–O–Ru 124 to 130°) and 1 Li at 2.77 to 2.78 Å", "O4": "2 P at 1.58 and 1.60 Å (132° apart)"}, "shortest_distances_of_other_pairs_Å": {"Li–P": 3.1, "Li–Ru": 3.55}, "lowest_mixture_of_other_formulas": [{"formula": "RuP2O7", "space_group": "P-1", "share_of_atoms": 0.714, "formation_energy_eV_per_atom": -1.935, "structure_is_from": "OQMD"}, {"formula": "LiPO3", "space_group": "P2/c", "share_of_atoms": 0.238, "formation_energy_eV_per_atom": -2.458}, {"formula": "RuO2", "space_group": "P4_2/mnm", "share_of_atoms": 0.036, "formation_energy_eV_per_atom": -1.193, "structure_is_from": "the Materials Project"}, {"formula": "Ru", "share_of_atoms": 0.012}], "energy_above_that_mixture_meV_per_atom": 8}, "structure": {"cell": {"a": 4.796, "b": 6.851, "c": 8.07, "alpha": 91.65, "beta": 92.09, "gamma": 107.19}, "sites": [["Li", "1a", 0, 0, 0], ["Ru", "1b", 0, 0, 0.5], ["Ru", "1e", 0.5, 0.5, 0], ["P", "2i", 0.0298, 0.6419, 0.7637], ["P", "2i", 0.3848, 0.7614, 0.3037], ["O", "2i", 0.1369, 0.8207, 0.6557], ["O", "2i", 0.125, 0.3041, 0.0849], ["O", "2i", 0.186, 0.8992, 0.307], ["O", "2i", 0.1998, 0.5335, 0.3446], ["O", "2i", 0.2818, 0.5596, 0.809], ["O", "2i", 0.377, 0.2003, 0.5593], ["O", "2i", 0.4881, 0.7591, 0.1268]], "relaxed_in": "r²SCAN", "before_relaxation": {"source": "a calculated one from the Materials Project", "space_group": "P-1", "cell": {"a": 4.861, "b": 7.011, "c": 7.974, "alpha": 91.63, "beta": 92.54, "gamma": 106.39}, "sites": [["Li", "1a", 0, 0, 0], ["Ru", "1b", 0, 0, 0.5], ["Ru", "1e", 0.5, 0.5, 0], ["P", "2i", 0.0274, 0.6279, 0.7605], ["P", "2i", 0.3787, 0.7724, 0.2959], ["O", "2i", 0.106, 0.801, 0.6473], ["O", "2i", 0.1159, 0.3221, 0.0795], ["O", "2i", 0.178, 0.9091, 0.2922], ["O", "2i", 0.1969, 0.5522, 0.3439], ["O", "2i", 0.2975, 0.5604, 0.7966], ["O", "2i", 0.3858, 0.1819, 0.5632], ["O", "2i", 0.4831, 0.7618, 0.1167]]}}, "notes_on_the_results": {"notes": ["DFT reaches this structure both by itself and after a learned potential has taken the relaxation's first steps. No distortion of lower symmetry was looked for, except any that an order of spins or orbitals brings, so the crystal may be unstable against one.", "The states at the Fermi level are averaged over about 0.1 eV. Its bands overlap so little that this average may be what gives it most of them, so they and the Sommerfeld coefficient are only rough.", "Through its 6 O, Li shares edges with 2 Ru, and corners with 2 Ru and 6 P. Through its 6 O, Ru1 shares corners with 2 Li and 6 P. Through its 6 O, Ru2 shares edges with 2 Li, and corners with 6 P. Through its 4 O, P1 shares corners with 1 Li, 3 Ru and 1 P (P–O–P 132°). Through its 4 O, P2 shares corners with 2 Li, 3 Ru and 1 P (P–O–P 132°).", "Any gap is under 0.05 eV, as the valence and conduction bands touch or nearly do."]}, "run_times": {"relaxation_and_ground_state": ["The learned potential PET-MAD, first guess at the structure, which DFT may not use (21 atoms): 15 s on 4 vCPUs (Intel Xeon).", "r²SCAN single point, 27 runs: from 9 s (21 atoms, 40 k-points, spin-polarised) to 7.3 min (42 atoms, 216 k-points, spin-polarised) on 16 vCPUs (Intel Xeon), summing to 33 min.", "r²SCAN relaxation, 4 runs (spin-polarised): from 30 s (21 atoms, 60 k-points, 6 steps) to 2.1 min (42 atoms, 90 k-points, 8 steps) on 16 vCPUs (Intel Xeon), summing to 5.2 min.", "r²SCAN single point with band energies, 5 runs (21 atoms, 432 k-points, spin-polarised): from 99 s (bands at 46 k-points) to 2.6 min (bands at 515 k-points) on 16 vCPUs (Intel Xeon), summing to 10 min.", "Together these used 13 vCPU-hours."]}}